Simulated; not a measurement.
{"formula": "C30H30Dy2N2O16", "space_group": "P-1", "property": "effective masses", "method": {"name": "r²SCAN+rVV10 without spin–orbit coupling or phonons, as the bare bands' conductivity masses, averaged over each edge's carriers at 300 K", "program": "Our DFT code and BoltzTraP2 26.3.1"}, "notes": ["A carrier's mass is the harmonic mean over directions.", "The distance to the next band is the least at one k-point, among the states within 0.1 eV of the edge.", "A density-of-states mass gives the effective density of states at 300 K, and can lie under the conductivity mass where a band isn't parabolic.", "Real 4f levels, which are left out, can lie within the gap, and then take the place of a band edge.", "Values are capped at 50 mₑ. A heavier mass is only rough, and the interpolation's noise can make it far too light.", "Coordinates of k are in the reciprocal axes of the conventional cell.", "The remaining notes are on the crystal's structure and ground state.", "Dy is calculated as trivalent, with its 4f electrons held in the core, so their moment and levels are left out. Its PAW file is pslibrary's, regenerated with an added f projector that was set by agreement with VASP.", "The gap in r²SCAN+rVV10 is usually too narrow, but the 4f levels that are left out, above all Pr's and Tb's, can really lie inside a wide gap, and make the real one narrower still."], "caution": "Some of these results are doubtful; see the notes after them.", "structure": {"cell": {"a": 8.576, "b": 10.177, "c": 10.609, "alpha": 62.79, "beta": 70.95, "gamma": 81.84}, "sites": [["N", "2i", 0.1363, 0.2319, 0.2822], ["H", "2i", -0.0108, 0.8718, 0.4887], ["H", "2i", 0.0619, 0.6953, 0.5884], ["H", "2i", 0.0469, 0.3204, 0.8956], ["H", "2i", 0.0703, 0.1435, 0.1633], ["H", "2i", 0.104, 0.8497, 0.6101], ["H", "2i", 0.0784, 0.4093, 0.6112], ["H", "2i", 0.1376, 0.1514, 0.7324], ["H", "2i", 0.1943, 0.0261, 0.2768], ["H", "2i", 0.2391, 0.6355, 0.9697], ["H", "2i", 0.2315, 0.4137, 0.6631], ["H", "2i", 0.2916, 0.9533, 0.891], ["H", "2i", 0.2837, 0.1818, 0.1093], ["H", "2i", 0.3512, 0.3521, 0.1563], ["H", "2i", 0.4649, 0.7436, 0.6999], ["H", "2i", 0.5222, 0.9503, 0.7443], ["Dy", "2i", 0.3684, 0.564, 0.3437], ["C", "2i", 0.0139, 0.7981, 0.5938], ["C", "2i", 0.024, 0.3997, 0.9407], ["C", "2i", 0.078, 0.0848, 0.8494], ["C", "2i", 0.0866, 0.8891, 0.0874], ["C", "2i", 0.1339, 0.5777, 0.9824], ["C", "2i", 0.1578, 0.4764, 0.9233], ["C", "2i", 0.1638, 0.9748, 0.937], ["C", "2i", 0.1797, 0.7668, 0.1774], ["C", "2i", 0.173, 0.1404, 0.2038], ["C", "2i", 0.2419, 0.3326, 0.2525], ["C", "2i", 0.3267, 0.4474, 0.8441], ["C", "2i", 0.4386, 0.7635, 0.444], ["C", "2i", 0.4821, 0.8558, 0.6127], ["C", "2i", 0.4711, 0.8846, 0.4742], ["C", "2i", 0.512, 0.9707, 0.6378], ["O", "2i", 0.1091, 0.6866, 0.314], ["O", "2i", 0.1829, 0.4604, 0.5804], ["O", "2i", 0.2195, 0.4019, 0.3281], ["O", "2i", 0.3272, 0.7437, 0.1167], ["O", "2i", 0.3465, 0.3633, 0.7805], ["O", "2i", 0.3721, 0.7956, 0.3443], ["O", "2i", 0.449, 0.5072, 0.8388], ["O", "2i", 0.4767, 0.6306, 0.5182]], "relaxed_in": "r²SCAN+rVV10", "starting_structure": "a measured one from the Crystallography Open Database"}, "values": {"electron_mass_mₑ": 41, "electron_masses_by_direction_mₑ": {"at 22° from the normal to the ac plane": 21, "at 13° from [10−1]": "over 50", "at 20° from [1−11]": "over 50"}, "electron_density_of_states_mass_mₑ": 12, "effective_density_of_conduction_states_at_300_K_per_cm3": 9.9e+20, "conduction_bottom_at": "zone-boundary point k = (0.5, 0, 0.5)", "distance_to_the_next_conduction_band_eV": 0.07, "hole_mass_mₑ": 15, "hole_masses_by_direction_mₑ": {"at 3° from [01−1]": 5.7, "at 4° from [011]": 45, "at 4° from the normal to the bc plane": "over 50"}, "hole_density_of_states_mass_mₑ": 11, "effective_density_of_valence_states_at_300_K_per_cm3": 9.1e+20, "valence_top_at": "zone-boundary point k = (0, 0.5, 0)", "distance_to_the_next_valence_band_eV": 0.03}, "ground_state": {"method": "r²SCAN+rVV10", "program": "our DFT code", "energy_above_hull_meV_per_atom": 147, "magnetic_order_without_4f_moments": "none"}, "notes_on_the_results": {"notes": ["Electrons, whose edge lies at the zone-boundary point k = (0.5, 0, 0.5): 20.8 mₑ at 22° from the normal to the ac plane, 54 at 13° from [10−1] and 160 at 20° from [1−11], with a harmonic mean of 41.1. Their density-of-states mass, with all bands and valleys, is 11.6 mₑ. At the edge's own wavevector, the next band lies 0.18 eV higher. Among the states within 0.1 eV of the edge, that vertical distance falls to about 0.07 eV.", "Holes, whose edge lies at the zone-boundary point k = (0, 0.5, 0): 5.69 mₑ at 3° from [01−1], 45.3 at 4° from [011] and 220 at 4° from the normal to the bc plane, with a harmonic mean of 14.8. Their density-of-states mass, with all bands and valleys, is 11.0 mₑ. At the edge's own wavevector, the next band lies 0.18 eV lower. Among the states within 0.1 eV of the edge, that vertical distance falls to about 0.03 eV.", "HSE06 puts the valence top at zone-boundary point k = (0.5, 0, 0.5), so the holes' masses may differ from these.", "The remaining notes are on the crystal's structure and ground state.", "Its volume ends 5% smaller than in the measured structure from which it began."], "on_the_method": {"known_error": "We have no test on bands as narrow as its electrons' and holes', whose masses depend strongly on the functional, and whose real carriers often hop as small polarons."}}, "run_times": {"this_property": ["Our DFT code, r²SCAN+rVV10 single point with band energies, 4 runs (80 atoms, 18 k-points): from 25 s (bands at 42 k-points) to 84 s (bands at 320 k-points) on 16 vCPUs (AMD EPYC), summing to 4.0 min.", "BoltzTraP2, band interpolation and Boltzmann transport (80 atoms, 10 bands, 220 irreducible k-points): 4 s on 4 vCPUs (AMD EPYC).", "Together these used 65 vCPU-minutes."]}}